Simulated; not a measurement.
{"formula": "C18H13F3INO2", "space_group": "P-1", "property": "orbital make-up of the electronic states", "method": {"name": "r²SCAN+rVV10, with Löwdin's projections of the states", "program": "our DFT code", "known_error": "In our tests on 61 crystals, our DFT code and VASP agreed within 0.05 eV on a centre and 1 point on a share nine times in ten, but another choice of orbitals often changes a share by 10 to 60% of itself, and typically moves a centre by 0.1 eV, or by 0.3 for an early metal's d and 0.7 for a metal's p."}, "notes": ["Our DFT code projects the states on free atoms' orbitals, made orthogonal by Löwdin's method, and our own script averages over energy, so counts and shares are approximate.", "A shell's centre is the mean energy of the middle 80% of its filled states, over all its element's atoms, and its marks are the means around their 10% and 90% points. Its count includes its share of the bonds, so a formally empty shell has one too.", "What a shell has below the lowest energy that is counted, as in the 2s bands of N, O and F, is left out, so its count can be short.", "Energies are from the valence-band top, and states are counted down to −12 eV. A shell may have gaps between its marks, so its centre is a mean and needn't be a level. Weight in a distant band can pull a mark far out, and the centre too.", "The shares of the highest filled and the lowest empty state are means over any states that are degenerate with them. Those within 0.3 eV can differ, since a flatter band nearby can outweigh that state.", "The rest of the states lies in shells that aren't named, such as most elements' outer s, or in no orbital, as between the atoms.", "These states are calculated without spin–orbit coupling, which would split I 5p.", "The remaining notes are on the crystal's structure and ground state.", "In a crystal of molecules, the gap in r²SCAN+rVV10 was typically 35 to 45% narrower than by G₀W₀ in our tests."], "structure": {"cell": {"a": 8.631, "b": 9.253, "c": 10.961, "alpha": 105.46, "beta": 99.26, "gamma": 106}, "sites": [["C", "2i", 0.0057, 0.2303, 0.1428], ["C", "2i", 0.0635, 0.3603, 0.1003], ["C", "2i", 0.0792, 0.2366, 0.2681], ["C", "2i", 0.1368, 0.3191, 0.7495], ["C", "2i", 0.1389, 0.2032, 0.6429], ["C", "2i", 0.1711, 0.0359, 0.9087], ["C", "2i", 0.1953, 0.4927, 0.1807], ["C", "2i", 0.2103, 0.3721, 0.3486], ["C", "2i", 0.2712, 0.5004, 0.3063], ["C", "2i", 0.2803, 0.4545, 0.8156], ["C", "2i", 0.2845, 0.2184, 0.5964], ["C", "2i", 0.3772, 0.0142, 0.2985], ["C", "2i", 0.3951, 0.7098, 0.9776], ["C", "2i", 0.4071, 0.1311, 0.4336], ["C", "2i", 0.4263, 0.4699, 0.7763], ["C", "2i", 0.4247, 0.6338, 0.3841], ["C", "2i", 0.4307, 0.3522, 0.6656], ["C", "2i", 0.439, 0.7437, 0.503], ["H", "2i", -0.0045, 0.6453, 0.9967], ["H", "2i", 0.0242, 0.3131, 0.7823], ["H", "2i", 0.0271, 0.1018, 0.5903], ["H", "2i", 0.04, 0.1366, 0.3029], ["H", "2i", 0.0652, 0.0735, 0.8808], ["H", "2i", 0.2319, 0.0163, 0.8285], ["H", "2i", 0.2422, 0.5909, 0.1455], ["H", "2i", 0.2585, 0.127, 0.996], ["H", "2i", 0.2679, 0.3766, 0.4454], ["H", "2i", 0.348, 0.7861, 0.0445], ["H", "2i", 0.4324, 0.7657, 0.906], ["H", "2i", 0.4643, 0.4263, 0.1744], ["H", "2i", 0.5008, 0.6897, 0.0319], ["O", "2i", 0.1196, 0.8964, 0.9447], ["O", "2i", 0.2601, 0.5641, 0.9149], ["N", "2i", 0.2768, 0.1106, 0.4829], ["I", "2i", 0.2295, 0.7217, 0.5822], ["F", "2i", 0.2242, 0.9058, 0.2578], ["F", "2i", 0.3924, 0.0893, 0.2085], ["F", "2i", 0.485, 0.9327, 0.2921]], "relaxed_in": "r²SCAN+rVV10", "starting_structure": "a measured one from the Crystallography Open Database"}, "values": {"filled_shells": {"C 2p": {"electrons_per_atom": 2.6, "centre_eV": -5.22, "lower_mark_eV": -9.7, "upper_mark_eV": -1.2}, "H 1s": {"electrons_per_atom": 0.7, "centre_eV": -5.66, "lower_mark_eV": -9.6, "upper_mark_eV": -3.0}, "O 2p": {"electrons_per_atom": 4.1, "centre_eV": -4.63, "lower_mark_eV": -8.1, "upper_mark_eV": -1.1}, "N 2p": {"electrons_per_atom": 3.4, "centre_eV": -3.84, "lower_mark_eV": -8.8, "upper_mark_eV": -1.1}, "I 5p": {"electrons_per_atom": 4.9, "centre_eV": -1.68, "lower_mark_eV": -4.6, "upper_mark_eV": -0.5}, "F 2p": {"electrons_per_atom": 5.1, "centre_eV": -6.47, "lower_mark_eV": -10.0, "upper_mark_eV": -4.7}}, "shares_within_0.3_eV_of_the_valence_band_top_percent": {"C 2p": 65, "O 2p": 18, "I 5p": 10, "H 1s": 2, "N 2p": 2, "the rest": 2}, "shares_within_0.3_eV_of_the_conduction_band_bottom_percent": {"C 2p": 72, "N 2p": 20, "O 2p": 2, "F 2p": 1, "I 5p": 1, "the rest": 4}, "shares_of_the_highest_filled_state_percent": {"C 2p": 65, "O 2p": 20, "I 5p": 8, "H 1s": 2, "N 2p": 2, "the rest": 2}, "shares_of_the_lowest_empty_state_percent": {"C 2p": 71, "N 2p": 21, "O 2p": 2, "F 2p": 1, "I 5p": 1, "the rest": 4}}, "ground_state": {"method": "r²SCAN+rVV10", "program": "our DFT code", "energy_above_hull_meV_per_atom": 296, "magnetic_order": "none"}, "notes_on_the_results": {"notes": ["The remaining notes are on the crystal's structure and ground state.", "Its volume ends 11% smaller and its cell's b ends 9% shorter than in the measured structure from which it began. The calculation leaves out thermal and zero-point expansion."]}, "run_times": {"this_property": ["Our DFT code, r²SCAN+rVV10 single point with density of states (76 atoms, 3×3×3 k-mesh, 294-point k-mesh for the density of states): 3.4 min on 16 vCPUs (AMD EPYC)."]}}